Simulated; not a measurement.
{"material": "amorphous Hf₁O₁.₇₁N₀.₁₉ on monolayer MoSe₂", "family": "amorphous insulators on monolayer channels", "design": {"channel": "MoSe2", "host": "Hf", "guest": null, "share": 0.3, "nitrogen": 0.1}, "what": "one periodic stack of amorphous Hf₁O₁.₇₁N₀.₁₉ and monolayer MoSe₂, with two interfaces", "formula": "Hf41Mo12H8N8O74Se24", "method": "A stack is periodic, with one perfect trigonal prismatic sheet of 12 formula units between the two faces of a film of the insulator. The film was melted and quenched alone by the learned potential PET-MAD, with every mass set to 25 u, and four hydrogens on each face, which extra anions balance (two H₂O in an oxide). Restraints kept it within 21 Å, the anions apart, and each hydrogen on an anion near its face. That potential, with D3's dispersion, laid the sheet on the film and set the stack's height. Then r²SCAN+rVV10 relaxed its atoms for up to about eight steps at Γ, and r²SCAN at one other k-point lined up the sheet and the film's middle by the potentials at their atoms. The insulator's edges are medians over 6 cells of the glass alone, which PET-MAD quenched and r²SCAN relaxed. They are from PBE0 with 1/ε∞ of exact exchange, in one snapshot of PET-MAD's zero-point and 300 K vibrations. The sheet is cut from the 2H crystal, as r²SCAN+rVV10 relaxes that. Its edges are the free sheet's in HSE06, each moved as spin–orbit coupling moves r²SCAN's. The code is our DFT code, but for the crystal, the spin–orbit shifts and the glass's ε∞, which are VASP's.", "check_against_measurements": {"summary": "This method failed its check, against 20 barriers for holes by photoemission on MoS₂ and WS₂ of one or more layers. A change of insulator was 1.31 eV off (root mean square), where 0.5 was allowed and predicting no change gives 1.28. The values were 1.0 eV off, and the worst, one each of TiO₂ and ZnO, 2.5 eV. Three changes of channel on silica were 0.95 eV off, against 0.57. Six conduction edges by internal photoemission were from 0.4 eV too low to 1.4 eV too high. These figures are from before hydrogen was tethered to the anions in the melt. The channel's gap, which the barrier for electrons subtracts, is unchecked, as are the density, the permittivity and the bonds.", "properties": {}}, "caveats": ["The barriers rest on the dipoles of the film's faces, which the potential and the assumed amount of hydrogen set, and the standard errors leave that out. The potential feels no long-range field, and nothing keeps a film unpolarised. So a stack's barriers are for the film's middle, between faces whose own can differ by 2 eV. An insulator that is grown on a sheet may meet it quite differently, and its screening of the sheet's gap isn't included.", "A stack has a gap if r²SCAN gives it over 0.3 eV at its one k-point. The others are averaged in, and the mean is unsound if they are the majority.", "By our own rule, a cell is partly crystallised if its cations' strongest Bragg peak is over half a perfect crystal's. Glassy ones have 0.15 to 0.4 of it, and some lie between.", "The hybrid's gaps of these glasses can miss those of real films by about 2 eV either way. Silica's is 9.9 eV against a measured 8.9 (Afanas'ev and Stesmans, 2000).", "The quick quench leaves defects in some films, such as molecules of water, or silicon with under four anions."], "this_stack": {"electron_barrier_ev": 1.794, "hole_barrier_ev": 1.703, "r2scan_gap_at_one_k_point_ev": 1.989}, "mean_of_all_stacks": {"electron_barrier_ev": 1.956, "hole_barrier_ev": 1.54, "percent_with_a_gap": 100.0}, "partly_crystallised": false, "strongest_bragg_peak_of_the_cations": 0.292, "closest_pair_across_without_hydrogen": {"atoms": "Se–O", "angstrom": 2.88}, "hydrogens_on_no_anion": 0, "oxygens_with_two_or_more_hydrogens": 0, "quench_ps": 14.1, "structure_from_learned_potential": {"lattice_angstrom": [[11.46, 0.0, 0.0], [-5.73, 9.924, 0.0], [0.0, 0.0, 23.778]], "sites_fractional": [["Mo", 0.1333, 0.6897, 0.0659], ["Se", 0.8006, 0.3577, 0.9957], ["Se", 0.7988, 0.3582, 0.1346], ["Mo", 0.3004, 0.024, 0.0649], ["Se", 0.9678, 0.6907, 0.9966], ["Se", 0.966, 0.6896, 0.1352], ["Mo", 0.1352, 0.1903, 0.0656], ["Se", 0.7993, 0.8584, 0.9976], ["Se", 0.8002, 0.8569, 0.136], ["Mo", 0.2998, 0.5236, 0.0659], ["Se", 0.9659, 0.1898, 0.9969], ["Se", 0.9679, 0.1914, 0.1346], ["Mo", 0.4653, 0.8564, 0.0665], ["Se", 0.1333, 0.5235, 0.996], ["Se", 0.1329, 0.5233, 0.1356], ["Mo", 0.4672, 0.3577, 0.0652], ["Se", 0.1329, 0.0233, 0.9957], ["Se", 0.1357, 0.0242, 0.1344], ["Mo", 0.6328, 0.69, 0.0664], ["Se", 0.3001, 0.3575, 0.9957], ["Se", 0.3015, 0.3574, 0.1347], ["Mo", 0.7986, 0.0231, 0.0668], ["Se", 0.4668, 0.6908, 0.9967], ["Se", 0.4659, 0.69, 0.1361], ["Mo", 0.6328, 0.1911, 0.0652], ["Se", 0.3002, 0.8559, 0.996], ["Se", 0.2972, 0.8573, 0.1353], ["Mo", 0.7994, 0.5238, 0.0655], ["Se", 0.4672, 0.1912, 0.9952], ["Se", 0.4658, 0.1909, 0.1341], ["Mo", 0.9673, 0.8575, 0.0661], ["Se", 0.6334, 0.5246, 0.9962], ["Se", 0.6331, 0.5233, 0.1356], ["Mo", 0.9666, 0.3585, 0.0659], ["Se", 0.6326, 0.0225, 0.9966], ["Se", 0.6315, 0.0247, 0.1352], ["O", 0.2159, 0.1427, 0.3596], ["O", 0.5139, 0.5816, 0.594], ["N", 0.1414, 0.3256, 0.2668], ["Hf", 0.0686, 0.5604, 0.3596], ["Hf", 0.1611, 0.1496, 0.4437], ["Hf", 0.4463, 0.5929, 0.7786], ["N", 0.5626, 0.1464, 0.2688], ["O", 0.9255, 0.3597, 0.3594], ["Hf", 0.8854, 0.8763, 0.444], ["Hf", 0.9038, 0.1249, 0.2594], ["Hf", 0.1821, 0.5643, 0.7368], ["O", 0.2723, 0.4409, 0.7471], ["O", 0.4824, 0.2051, 0.7747], ["Hf", 0.6008, 0.1577, 0.4192], ["Hf", 0.8758, 0.5536, 0.6273], ["Hf", 0.7312, 0.6567, 0.8198], ["O", 0.3967, 0.8445, 0.2581], ["O", 0.7425, 0.4694, 0.2782], ["O", 0.7631, 0.632, 0.5938], ["O", 0.2454, 0.9941, 0.2801], ["O", 0.8082, 0.7184, 0.8937], ["O", 0.2945, 0.7017, 0.6724], ["O", 0.4123, 0.3207, 0.2942], ["O", 0.151, 0.5995, 0.442], ["O", 0.6822, 0.7968, 0.4572], ["N", 0.2396, 0.3093, 0.5058], ["Hf", 0.5396, 0.2143, 0.6204], ["O", 0.9742, 0.3894, 0.5985], ["O", 0.5619, 0.807, 0.5611], ["Hf", 0.629, 0.6034, 0.6652], ["N", 0.0421, 0.7073, 0.5868], ["Hf", 0.7553, 0.3078, 0.3018], ["N", 0.4872, 0.9771, 0.4672], ["O", 0.2145, 0.7731, 0.3556], ["Hf", 0.6697, 0.7005, 0.5387], ["O", 0.3571, 0.1582, 0.4585], ["Hf", 0.4322, 0.3459, 0.4964], ["O", 0.4289, 0.2318, 0.5599], ["Hf", 0.8433, 0.2663, 0.6638], ["O", 0.9975, 0.915, 0.6448], ["O", 0.7432, 0.3405, 0.5997], ["Hf", 0.6305, 0.3667, 0.7393], ["O", 0.1284, 0.2927, 0.4009], ["N", 0.5894, 0.2983, 0.3653], ["O", 0.6044, 0.5239, 0.4958], ["O", 0.0068, 0.0331, 0.2404], ["O", 0.0197, 0.7946, 0.2712], ["O", 0.8453, 0.8981, 0.55], ["O", 0.6276, 0.195, 0.6948], ["Hf", 0.4362, 0.0353, 0.7345], ["Hf", 0.2835, 0.3792, 0.3343], ["Hf", 0.3576, 0.8143, 0.4163], ["O", 0.0603, 0.5591, 0.7954], ["O", 0.2124, 0.9602, 0.5787], ["N", 0.5206, 0.5416, 0.8561], ["Hf", 0.9348, 0.5979, 0.758], ["Hf", 0.8656, 0.0088, 0.6208], ["Hf", 0.7861, 0.5343, 0.4517], ["O", 0.235, 0.5484, 0.5395], ["O", 0.6884, 0.3277, 0.4752], ["O", 0.4398, 0.0124, 0.366], ["O", 0.211, 0.9094, 0.7253], ["Hf", 0.2078, 0.7924, 0.273], ["Hf", 0.0448, 0.9357, 0.7267], ["O", 0.9209, 0.5175, 0.5101], ["O", 0.8315, 0.4177, 0.7063], ["O", 0.0548, 0.6423, 0.6878], ["Hf", 0.5603, 0.9608, 0.3014], ["Hf", 0.6665, 0.884, 0.7267], ["O", 0.7328, 0.822, 0.6587], ["O", 0.5079, 0.6816, 0.6978], ["O", 0.1457, 0.1313, 0.734], ["O", 0.808, 0.618, 0.6931], ["O", 0.3084, 0.7832, 0.5748], ["O", 0.8789, 0.966, 0.7544], ["O", 0.4007, 0.6677, 0.4516], ["O", 0.5376, 0.0777, 0.5627], ["O", 0.9477, 0.8725, 0.37], ["O", 0.7583, 0.494, 0.803], ["O", 0.5365, 0.9429, 0.7482], ["Hf", 0.3782, 0.6533, 0.6064], ["O", 0.6823, 0.5984, 0.391], ["Hf", 0.1372, 0.6596, 0.5217], ["O", 0.2346, 0.5203, 0.3619], ["O", 0.4793, 0.5569, 0.3228], ["O", 0.7827, 0.0715, 0.6843], ["O", 0.7581, 0.147, 0.4666], ["Hf", 0.1544, 0.2866, 0.6925], ["Hf", 0.0662, 0.9814, 0.3071], ["O", 0.7119, 0.1308, 0.3593], ["Hf", 0.0117, 0.8611, 0.5613], ["Hf", 0.9103, 0.1976, 0.4017], ["O", 0.3961, 0.0261, 0.6537], ["O", 0.2274, 0.8352, 0.4781], ["Hf", 0.5342, 0.6597, 0.3976], ["Hf", 0.3534, 0.0195, 0.5174], ["O", 0.5777, 0.5204, 0.7488], ["Hf", 0.2151, 0.82, 0.6421], ["O", 0.9139, 0.5757, 0.3918], ["O", 0.0885, 0.5954, 0.2772], ["O", 0.6454, 0.7654, 0.7935], ["O", 0.394, 0.4418, 0.4193], ["Hf", 0.6017, 0.4645, 0.326], ["Hf", 0.4096, 0.1476, 0.3186], ["Hf", 0.8396, 0.3162, 0.5254], ["O", 0.2526, 0.4442, 0.6324], ["O", 0.9328, 0.7683, 0.7829], ["O", 0.9539, 0.075, 0.4502], ["Hf", 0.6258, 0.9869, 0.5247], ["O", 0.014, 0.3372, 0.4902], ["O", 0.0807, 0.9685, 0.486], ["O", 0.0208, 0.3439, 0.7114], ["O", 0.8567, 0.2696, 0.2469], ["O", 0.7138, 0.9766, 0.2598], ["N", 0.0456, 0.1817, 0.6219], ["O", 0.9325, 0.0977, 0.3385], ["O", 0.3333, 0.6727, 0.7882], ["Hf", 0.2305, 0.4713, 0.4504], ["O", 0.8665, 0.7206, 0.4929], ["Hf", 0.121, 0.3397, 0.5675], ["O", 0.5624, 0.3851, 0.6615], ["O", 0.79, 0.1211, 0.5757], ["O", 0.5151, 0.8186, 0.3654], ["H", 0.1826, 0.3155, 0.2303], ["H", 0.1228, 0.4031, 0.2599], ["H", 0.5564, 0.1409, 0.2261], ["H", 0.9376, 0.7103, 0.2774], ["H", 0.9181, 0.0611, 0.7609], ["H", 0.9026, 0.7747, 0.9009], ["H", 0.4857, 0.4418, 0.8631], ["H", 0.5122, 0.58, 0.8937]]}, "structure_after_r2scan": {"lattice_angstrom": [[11.46, 0.0, 0.0], [-5.73, 9.924, 0.0], [0.0, 0.0, 23.778]], "sites_fractional": [["Mo", 0.0603, 0.6179, 0.068], ["Se", 0.7276, 0.286, 0.9967], ["Se", 0.728, 0.2863, 0.1362], ["Mo", 0.2277, 0.952, 0.0667], ["Se", 0.895, 0.618, 0.9976], ["Se", 0.8932, 0.6183, 0.1377], ["Mo", 0.0619, 0.1175, 0.0662], ["Se", 0.7247, 0.7847, 0.9986], ["Se", 0.7282, 0.7854, 0.1383], ["Mo", 0.2272, 0.4521, 0.0672], ["Se", 0.893, 0.1178, 0.9974], ["Se", 0.8963, 0.1206, 0.1352], ["Mo", 0.3947, 0.7856, 0.0686], ["Se", 0.0615, 0.4534, 0.9971], ["Se", 0.0604, 0.4514, 0.1376], ["Mo", 0.3955, 0.2856, 0.0666], ["Se", 0.0609, 0.9503, 0.9965], ["Se", 0.0613, 0.9512, 0.136], ["Mo", 0.5602, 0.6184, 0.0685], ["Se", 0.2285, 0.2861, 0.9968], ["Se", 0.2284, 0.2837, 0.1356], ["Mo", 0.7262, 0.9512, 0.068], ["Se", 0.3946, 0.6197, 0.9983], ["Se", 0.3929, 0.6174, 0.1386], ["Mo", 0.5612, 0.1184, 0.0667], ["Se", 0.2281, 0.7842, 0.9983], ["Se", 0.2263, 0.7861, 0.138], ["Mo", 0.7276, 0.4524, 0.0671], ["Se", 0.3947, 0.1185, 0.9967], ["Se", 0.3945, 0.1189, 0.1366], ["Mo", 0.8937, 0.7847, 0.0671], ["Se", 0.5617, 0.4537, 0.9976], ["Se", 0.5609, 0.4509, 0.1377], ["Mo", 0.8948, 0.2873, 0.0667], ["Se", 0.5602, 0.9503, 0.9976], ["Se", 0.5617, 0.9534, 0.1376], ["O", 0.2353, 0.165, 0.3588], ["O", 0.5339, 0.599, 0.593], ["N", 0.1569, 0.3465, 0.2684], ["Hf", 0.0867, 0.5795, 0.3595], ["Hf", 0.1792, 0.1684, 0.4433], ["Hf", 0.4689, 0.6123, 0.7781], ["N", 0.5797, 0.1647, 0.269], ["O", 0.9443, 0.3783, 0.3593], ["Hf", 0.9051, 0.8965, 0.4441], ["Hf", 0.9194, 0.1428, 0.259], ["Hf", 0.204, 0.5835, 0.7359], ["O", 0.2962, 0.4618, 0.7459], ["O", 0.504, 0.2264, 0.7746], ["Hf", 0.6203, 0.1771, 0.4184], ["Hf", 0.898, 0.5708, 0.625], ["Hf", 0.7581, 0.6832, 0.8192], ["O", 0.4118, 0.8637, 0.2567], ["O", 0.7612, 0.4882, 0.2781], ["O", 0.7839, 0.6487, 0.5924], ["O", 0.2634, 0.012, 0.2811], ["O", 0.8414, 0.7593, 0.8895], ["O", 0.3157, 0.7207, 0.6714], ["O", 0.432, 0.3412, 0.2941], ["O", 0.1675, 0.6172, 0.4422], ["O", 0.7015, 0.8185, 0.4576], ["N", 0.2574, 0.327, 0.5054], ["Hf", 0.56, 0.2326, 0.6199], ["O", 0.9948, 0.4114, 0.5992], ["O", 0.5817, 0.8265, 0.5615], ["Hf", 0.65, 0.6206, 0.6641], ["N", 0.0649, 0.7291, 0.587], ["Hf", 0.7746, 0.3269, 0.301], ["N", 0.5074, 0.9961, 0.467], ["O", 0.2333, 0.791, 0.3549], ["Hf", 0.6912, 0.7205, 0.5389], ["O", 0.3762, 0.178, 0.4582], ["Hf", 0.4511, 0.3651, 0.4964], ["O", 0.449, 0.2509, 0.5596], ["Hf", 0.8655, 0.2853, 0.6638], ["O", 0.0188, 0.9379, 0.6438], ["O", 0.7628, 0.3577, 0.5995], ["Hf", 0.6522, 0.3873, 0.7388], ["O", 0.1456, 0.3109, 0.4009], ["N", 0.6084, 0.3187, 0.3654], ["O", 0.6233, 0.5448, 0.4949], ["O", 0.0318, 0.0606, 0.2405], ["O", 0.0355, 0.8148, 0.2691], ["O", 0.8663, 0.9185, 0.5493], ["O", 0.647, 0.2142, 0.6947], ["Hf", 0.459, 0.0571, 0.7339], ["Hf", 0.3023, 0.3983, 0.3343], ["Hf", 0.3766, 0.8341, 0.4156], ["O", 0.0812, 0.5773, 0.7938], ["O", 0.2341, 0.9805, 0.5782], ["N", 0.5464, 0.5644, 0.8558], ["Hf", 0.9555, 0.6162, 0.7564], ["Hf", 0.8865, 0.028, 0.6204], ["Hf", 0.8049, 0.5542, 0.4528], ["O", 0.255, 0.5683, 0.5398], ["O", 0.7091, 0.3476, 0.4751], ["O", 0.4581, 0.0323, 0.3663], ["O", 0.2327, 0.9298, 0.7238], ["Hf", 0.2225, 0.8097, 0.2718], ["Hf", 0.0668, 0.9563, 0.7254], ["O", 0.9388, 0.5379, 0.5127], ["O", 0.852, 0.4354, 0.7064], ["O", 0.0763, 0.66, 0.6869], ["Hf", 0.5751, 0.9785, 0.3002], ["Hf", 0.6845, 0.9013, 0.7244], ["O", 0.7537, 0.8394, 0.6568], ["O", 0.5284, 0.7004, 0.6964], ["O", 0.1676, 0.1508, 0.7339], ["O", 0.8283, 0.6337, 0.6913], ["O", 0.3309, 0.8049, 0.574], ["O", 0.8994, 0.9861, 0.7499], ["O", 0.418, 0.687, 0.451], ["O", 0.56, 0.0978, 0.5622], ["O", 0.972, 0.8947, 0.371], ["O", 0.7795, 0.517, 0.8024], ["O", 0.5555, 0.961, 0.7465], ["Hf", 0.4, 0.6733, 0.6059], ["O", 0.7022, 0.6192, 0.3912], ["Hf", 0.1581, 0.6795, 0.5215], ["O", 0.2507, 0.5377, 0.3624], ["O", 0.497, 0.577, 0.3237], ["O", 0.7982, 0.0886, 0.6822], ["O", 0.7772, 0.1667, 0.4657], ["Hf", 0.1768, 0.3061, 0.6928], ["Hf", 0.0859, 0.0022, 0.3067], ["O", 0.7295, 0.15, 0.3583], ["Hf", 0.0335, 0.8817, 0.561], ["Hf", 0.9289, 0.2158, 0.4009], ["O", 0.4174, 0.0464, 0.6529], ["O", 0.2476, 0.8547, 0.4778], ["Hf", 0.5528, 0.6794, 0.3979], ["Hf", 0.375, 0.0391, 0.5172], ["O", 0.5991, 0.5408, 0.7473], ["Hf", 0.2376, 0.8402, 0.6417], ["O", 0.9313, 0.5928, 0.3928], ["O", 0.1015, 0.6131, 0.2773], ["O", 0.6678, 0.7866, 0.7917], ["O", 0.4123, 0.4611, 0.4196], ["Hf", 0.6217, 0.485, 0.326], ["Hf", 0.4277, 0.1679, 0.3189], ["Hf", 0.8586, 0.3346, 0.5251], ["O", 0.2732, 0.463, 0.6321], ["O", 0.9542, 0.788, 0.7792], ["O", 0.9725, 0.0946, 0.45], ["Hf", 0.6467, 0.0056, 0.5237], ["O", 0.034, 0.3587, 0.4907], ["O", 0.0996, 0.9882, 0.4858], ["O", 0.0416, 0.3613, 0.7118], ["O", 0.875, 0.2887, 0.2458], ["O", 0.729, 0.9951, 0.2588], ["N", 0.0655, 0.2022, 0.6226], ["O", 0.9467, 0.1124, 0.3383], ["O", 0.3554, 0.6914, 0.7871], ["Hf", 0.2475, 0.4895, 0.4506], ["O", 0.8864, 0.7407, 0.4927], ["Hf", 0.1407, 0.3591, 0.5679], ["O", 0.5824, 0.4035, 0.6608], ["O", 0.8125, 0.1423, 0.5742], ["O", 0.5341, 0.8386, 0.3651], ["H", 0.1936, 0.3321, 0.2315], ["H", 0.1372, 0.423, 0.2611], ["H", 0.5737, 0.1581, 0.2263], ["H", 0.9541, 0.7292, 0.275], ["H", 0.937, 0.0793, 0.7603], ["H", 0.9261, 0.8064, 0.9084], ["H", 0.5138, 0.4651, 0.8627], ["H", 0.5349, 0.6012, 0.8931]]}, "definitions": "The barrier for holes is the channel's valence edge less the insulator's, and that for electrons is the insulator's conduction edge less the channel's. By our own rule, the glass's valence edge passes over one filled level for every 20 anions, which in oxides usually puts it 0.2 to 0.7 eV under the highest, and with nitrogen can put it further. Its conduction edge passes over up to as many empty levels that are spread over fewer than ten atoms.", "run_times": ["r²SCAN and HSE06 on the channel in our DFT code, 2 runs (3 to 12 atoms): 10 to 58 s each on 16 vCPUs (AMD EPYC).", "melt, quench and vibrations of the glass with PET-MAD, 6 runs (99 atoms): 1,754 to 2,446 s each on 4 vCPUs (AMD EPYC).", "r²SCAN relaxation of the glass in our DFT code, 6 runs (99 atoms): 129 to 827 s each on 16 vCPUs (AMD EPYC, Intel Xeon).", "levels of the glass in our DFT code, once with HSE06 and twice with dielectric-dependent PBE0, 6 runs (99 atoms): 423 to 873 s each on 16 vCPUs (AMD EPYC, Intel Xeon).", "melt and quench of the film with PET-MAD, 16 runs (131 atoms): 1,026 to 1,591 s each on 4 vCPUs (AMD EPYC, Intel Xeon).", "relaxation of the sheet on the film with PET-MAD and D3, 16 runs (167 atoms): 233 to 711 s each on 4 vCPUs (AMD EPYC, Intel Xeon).", "r²SCAN+rVV10 relaxation of the stack in our DFT code, 16 runs (167 atoms): 104 to 283 s each on 16 vCPUs (AMD EPYC, Intel Xeon)."]}